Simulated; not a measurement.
{"material": "amorphous Si₆₆B₃₄ oxynitride with 39% N", "nominal_atomic_percent": {"B": 13.43, "N": 23.59, "O": 36.9, "Si": 26.07}, "how_its_cells_were_made": "The learned potential PET-MAD-S 1.6 cooled 6 melts of about 99 atoms (starting temperature 3900 to 4400 K) at 110 to 120 K/ps, with its pressure corrected to DFT's, to 45% of their starting temperature, and then to 300 K in a few ps. VASP, in r²SCAN+rVV10 without spin, then relaxed each glass's atoms and volume at 0 K. Springs kept the hot anions from pairing. So fast a quench leaves more disorder than a real glass has, and the composition may really crystallise or unmix.", "caution": "Some of these results are doubtful; see the notes after them.", "cell": "Number 1 of 6. One cell's values scatter about the glass's.", "atoms_in_the_cell": {"B": 14, "N": 24, "O": 37, "Si": 26}, "structure": {"method": "A learned potential's quench, last relaxed in r²SCAN+rVV10 by our DFT code.", "cubic_cell_side_angstrom": 10.805, "positions_angstrom": {"B": [[3.79, 9.34, 0.38], [2.34, 4.62, 3.88], [4.85, 1.24, 8.62], [8.76, 8.74, 0.18], [5.12, 5.3, 6.6], [3.83, 3.26, 8.89], [9.96, 9.63, 4.99], [1.57, 9.61, 8.05], [3.55, 10.18, 5.48], [3.4, 6.06, 1.99], [6.87, 0.99, 6.84], [3.02, 0.48, 2.04], [4.61, 7.87, 10.32], [7.86, 4.6, 0.67]], "N": [[5.61, 2.29, 1.22], [7.8, 2.1, 7.06], [5.78, 0.59, 7.75], [3.33, 8.47, 10.04], [9.51, 6.74, 7.55], [4.81, 1.12, 10.01], [2.25, 10.68, 7.94], [9.14, 8.82, 9.74], [0.99, 8.37, 8.3], [1.84, 4.32, 5.12], [5.19, 8.84, 0.45], [2.78, 1.86, 1.11], [1.73, 0.73, 2.87], [6.88, 10.67, 5.86], [4.17, 3.86, 10.05], [3.78, 2.22, 8.04], [8.11, 8.58, 1.36], [6.53, 9.21, 3.14], [5.13, 6.66, 9.7], [8.78, 9.68, 4.14], [6.25, 5.98, 7.18], [2.95, 5.11, 2.89], [9.07, 3.72, 0.76], [2.91, 9.95, 1.29]], "O": [[9.33, 4.66, 3.37], [0.91, 8.96, 2.92], [0.08, 10.62, 4.83], [7.63, 6.7, 8.99], [1.25, 4.41, 7.41], [5.33, 4.18, 5.85], [1.42, 1.95, 6.52], [6.09, 8.65, 7.94], [8.21, 4.29, 8.51], [0.48, 3.16, 2.51], [7.51, 2.94, 4.64], [10.12, 3.03, 5.75], [4.27, 0.52, 2.78], [0.07, 1.59, 0.59], [1.33, 6.77, 6.25], [9.91, 6.2, 10.11], [7.29, 2.03, 9.79], [6.8, 0.97, 3.33], [3.6, 0.73, 5.78], [3.76, 5.65, 6.85], [5.06, 2.89, 3.74], [4.52, 5.73, 1.21], [0.94, 8.33, 0.34], [8.42, 7.06, 3.7], [0.26, 5.51, 1.44], [6.6, 5.16, 3.75], [9.68, 2.26, 9.12], [1.72, 6.21, 9.92], [4.46, 9.35, 6.07], [8.34, 4.79, 6.07], [7.85, 5.67, 1.54], [0.56, 3.9, 10.24], [10.28, 8.63, 5.87], [6.69, 4.55, 10.72], [6.95, 10.8, 0.72], [2.58, 9.65, 4.7], [2.82, 7.3, 1.86]], "Si": [[0.44, 5.47, 10.62], [6.5, 9.37, 1.41], [8.06, 5.58, 7.47], [2.71, 1.2, 7.06], [5.42, 1.64, 2.79], [1.21, 1.88, 1.76], [1.76, 7.84, 9.82], [1.32, 10.26, 3.86], [1.87, 8.62, 1.66], [6.32, 1.29, 0.03], [9.18, 7.27, 9.15], [8.13, 8.51, 3.09], [8.51, 3.19, 5.87], [0.83, 3.38, 6.16], [7.2, 10.45, 4.19], [6.13, 3.81, 4.5], [10.19, 2.79, 10.55], [0.07, 7.57, 6.93], [8.02, 5.61, 3.15], [2.18, 5.4, 6.45], [6.13, 7.11, 8.42], [5.74, 9.88, 6.92], [8.19, 2.67, 8.62], [5.2, 5.23, 10.66], [4.13, 2.34, 0.31], [10.19, 4.27, 2.06]]}}, "density": {"method": "The volume that VASP's r²SCAN+rVV10 gave after the learned potential's quench.", "known_error": "It was 4% from the measured density (root mean square) in 45 oxide glasses and dense films.", "g_per_cm3": 2.38}, "thermal_conductivity": {"method": "Calculated by the harmonic theory of Allen and Feldman, in r²SCAN+rVV10 without spin, by our plane-wave PAW DFT code. That relaxed the cell's atoms again at its volume, to 0.003 eV/Å, and found its force constants by perturbation theory, at 500 eV and Γ. They were interpolated to 4×4×4 wavevectors, with the long-ranged forces of the Born charges. A mode's diffusivity sums its couplings to the others by the heat flux, and we gave that sum's delta function a Gaussian's standard deviation of 1.8 meV, which is four spacings of the lower half of the modes. The modes have Bose–Einstein statistics, and the structure is frozen at every temperature. Anharmonicity, the long free paths of sound waves, any electrons' heat and a film's interfaces are left out.", "known_error": "It usually reads low, and it failed its check on films. For about 55 bulk oxide glasses at room temperature, it gave a median 0.8 of the measured value, and 0.65 to 1.1 for eight in ten. About a quarter of those were measured as diffusivities, which we multiplied by our own heat capacities. For 19 oxide and nitride films the median was 0.8 too, but that range was 0.5 to 1.6, and it predicted the changes between one laboratory's films no better than assuming none. In–Zn and In–Ga–Zn oxides read 0.45 to 0.75, and no oxide of Hf or Zr could be checked. Other temperatures are nearly unchecked, and the cold values can be much lower still, as Si₃N₄'s was at 100 K.", "at_300_k_w_per_m_k": 0.965, "along_x_y_and_z_at_300_k_w_per_m_k": [1.02, 0.982, 0.89], "by_temperature_w_per_m_k": {"100 K": 0.431, "150 K": 0.63, "200 K": 0.775, "250 K": 0.883, "300 K": 0.965, "400 K": 1.08, "500 K": 1.15, "600 K": 1.2}}, "dielectric_response": {"method": "Perturbation theory in r²SCAN+rVV10 by our DFT code, on a shifted 2×2×2 mesh, with the ions' part from the harmonic modes at Γ. One soft mode can dominate that part in a cell.", "known_error": "These weren't themselves checked against measurements. In 356 oxide cells both constants were a median 2% above those of a method in VASP, whose static constant erred by about 25% against measured oxides. That one was 1.6 to 1.8 times too high for five of nine films with much La or Zr, and only 0.4 to 0.6 of the four highest measured constants, those of Nb₂O₅, SrTa₂O₆, LaLuO₃ and a bismuth borate.", "electronic_dielectric_constant": 2.77, "static_dielectric_constant": 4.98, "mean_born_charges_e": {"B": 2.06, "N": -2.04, "O": -1.74, "Si": 3.25}}, "notes_on_the_results": {"caution": ["In this cell, as last relaxed in r²SCAN+rVV10 by our DFT code, boron has only two neighbours within 2 Å at 4 of 14 sites. The learned potential's fast quench often leaves such atoms, which a real glass needn't have. In r²SCAN+rVV10, cells with them typically have a harmonic mode at 1,800 to 2,100 cm⁻¹, which cells without them lack."]}, "run_times": ["r²SCAN+rVV10 relaxation, perturbation theory with a field and Allen–Feldman sums in our DFT code (101 atoms): 376 s on 16 vCPUs (AMD EPYC)."]}